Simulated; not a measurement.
{"formula": "Cu7Ag", "space_group": "P4/mmm", "property": "phonon-limited electrical resistivity", "method": {"name": "Harmonic phonons and their coupling to the electrons by linear response in r²SCAN, without spin–orbit coupling, and then the Boltzmann equation, whose result our own script scales to the converged plasma energy", "program": "dft", "known_error": "In our tests it gave 0.35 to 1.6 times the measured resistivities of 37 compounds, and typically 0.85 times."}, "notes": ["Cu and Ag are ordered here on sites with like surroundings, over which a real sample may mix them at random. The resistivity is the ordered model's. Scattering by disorder is left out, and can far outweigh the phonons', so the disordered alloy's may be many times higher.", "The mesh of phonons stands for a supercell 13 Å wide. The electrons' smearing of 0.4 eV, with which the phonons were calculated, can hide a weak charge-density wave. For the sums over the Fermi surface, the phonons and their coupling were interpolated onto a much denser mesh.", "The resistivity that is given without an axis is the inverse of the conductivity's mean over directions, the mean free path is a mean too, and the plasma energy a root mean square.", "In our tests on 20 superconductors, λ in r²SCAN was typically 1.5 times the value inferred from experiment."], "caution": "Some of these results are doubtful; see the notes after them.", "structure": {"cell": {"a": 2.639, "c": 14.022}, "sites": [["Cu", "1a", 0, 0, 0], ["Cu", "2g", 0, 0, 0.238], ["Cu", "2h", 0.5, 0.5, 0.119], ["Cu", "2h", 0.5, 0.5, 0.3568], ["Ag", "1b", 0, 0, 0.5]], "relaxed_in": "r²SCAN", "starting_structure": "a calculated one from the Open Quantum Materials Database"}, "values": {"resistivity_300K_microohm_cm": 2.2, "resistivity_by_axis_300K_microohm_cm": {"a": 2.1, "c": 2.3}, "resistivity_rise_300K_percent_per_K": 0.36, "resistivity_77K_microohm_cm": 0.34, "resistivity_of_8nm_wire_along_best_of_three_axes_300K_microohm_cm": 8.7, "current_weighted_mean_free_path_300K_nm": 35, "drude_lifetime_300K_fs": 30, "electronic_thermal_conductivity_by_wiedemann_franz_300K_W_per_m_K": 340, "plasma_energy_eV": 8.7, "plasma_energy_by_axis_eV": {"a": 8.9, "c": 8.4}, "root_mean_square_fermi_speed_1e6_m_per_s": 1.12, "states_of_both_spins_at_fermi_level_per_eV_per_atom": 0.28, "electron_phonon_coupling_lambda": 0.15, "transport_electron_phonon_coupling": 0.15, "phonon_energy_below_which_half_of_the_transport_coupling_lies_meV": 17, "phonon_energy_below_which_half_of_the_resistivity_at_77K_lies_meV": 15}, "ground_state": {"method": "r²SCAN", "program": "dft", "energy_above_hull_meV_per_atom": 50, "magnetic_order": "none"}, "notes_on_the_results": {"notes": ["In μΩ cm, the resistivity is 1207 times the transport coupling, λ_tr, over the square of the plasma energy in eV, times 0.96 for how fully 300 K excites the phonons, and times 0.96 for the rest: the current favours the states that scatter least, and the bands change within kT of the Fermi level. The rise with temperature and the value at 77 K are by Ziman's formula, which at 77 K lay 10 to 80% above the full Boltzmann equation in our tests.", "The wire is a square one along a, the best of three directions at right angles, whose walls scatter every electron diffusely. Wires in other directions may differ: in our two tests on cubic metals, they gave up to 7% more in NiAl, and about twice as much in ReO₃.", "The mean free path isn't scaled to the converged plasma energy, and its convergence with the mesh for the Fermi surface wasn't checked. With an eighth of the points on the mesh for the Fermi surface, the resistivity comes out 2% lower, and changes by up to 2% along single directions, and the wire's differs by under 1%. The full mesh's density of states is within 3% of the converged one. The phonons' own mesh wasn't refined. The phonons were calculated directly at none of the wavevectors that would double the primitive cell, so an instability there could be missed."]}, "run_times": {"this_property": ["r²SCAN single point, 2 runs (8 atoms): 9 s (98 k-points) and 27 s (900 k-points) on 4 vCPUs (Intel Xeon).", "r²SCAN relaxation (8 atoms, 392 k-points, 5 steps): 17 s on 4 vCPUs (Intel Xeon).", "r²SCAN DFPT electron–phonon coupling with its ground state, Boltzmann resistivity and Eliashberg equations (8 atoms, 675 k-points, 25-point q-mesh, 5,400-point fine k- and q-mesh): 16 min on 60 vCPUs (Intel Xeon).", "Together these used 16 vCPU-hours."]}}